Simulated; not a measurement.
{"formula": "Li2DyErS4", "space_group": "P2/m", "property": "refractive index and optical absorption", "method": {"name": "r²SCAN by independent particles, moved to HSE06's gap, without excitons, local fields, phonons or spin–orbit coupling", "program": "our DFT code", "known_error": "We have no test with 4f electrons held in the core, and in our tests on 54 other crystals with direct gaps over 1.2 eV, it missed the refractive index measured below the gap by 3% on average."}, "notes": ["The 4f electrons of Dy and Er are held in the core, so every transition from or to them is missing, and the real crystal can absorb light below these onsets.", "The onsets share the error of HSE06's gap. In our tests on six semiconductors with 4f electrons in the core, HSE06's gap was narrower than the measured one, mostly an edge of absorption, by 0.35 eV on average and by up to 0.6.", "The remaining notes are on the crystal's structure and ground state.", "Dy and Er are calculated as trivalent, with their 4f electrons held in the core, so those moments and levels are left out. Their PAW files are pslibrary's, regenerated with an added f projector that was set by agreement with VASP.", "The gap in r²SCAN is usually too narrow, but the 4f levels that are left out, above all Pr's and Tb's, can really lie inside a wide gap, and make the real one narrower still."], "structure": {"cell": {"a": 6.558, "b": 3.884, "c": 6.727, "beta": 109.99}, "sites": [["Li", "1a", 0, 0, 0], ["Li", "1f", 0, 0.5, 0.5], ["Dy", "1e", 0.5, 0.5, 0], ["Er", "1g", 0.5, 0, 0.5], ["S", "2m", 0.2509, 0, 0.7482], ["S", "2n", 0.2519, 0.5, 0.2527]], "relaxed_in": "r²SCAN", "starting_structure": "a calculated one from the Alexandria database"}, "values": {"refractive_index_at_long_wavelengths": 2.33, "electronic_permittivity": 5.41, "refractive_index_at_589_nm": 2.44, "refractive_index_at_589_nm_by_polarisation": {"perpendicular to the bc plane": 2.36, "along b": 2.48, "along c": 2.48}, "birefringence_at_long_wavelengths": 0.097, "birefringence_at_589_nm": 0.119, "abbe_number": 15, "onset_of_direct_absorption_at_1_per_μm_eV": 3.89, "onset_above_band_gap_eV": 1.01, "onset_of_direct_absorption_at_10_per_μm_eV": 3.95, "direct_absorption_at_589_nm_per_μm": 0, "efficiency_of_an_ideal_solar_cell_0.5_μm_thick_by_direct_absorption_percent": 0.2}, "ground_state": {"method": "r²SCAN", "program": "our DFT code", "energy_above_hull_meV_per_atom": 0, "magnetic_order_without_4f_moments": "none"}, "notes_on_the_results": {"notes": ["Every transition is moved up by 0.52 eV, which makes the least direct gap 2.89 eV, as in HSE06. That is also its band gap, to within 0.02 eV.", "The transition across r²SCAN's least direct gap, at Γ, is forbidden or nearly so: its Kane energy 2|p|²/m is under 0.01 eV. The first transition at that point whose mean Kane energy is 1 eV or more lies 1.04 eV higher.", "Direct absorption that is under 1 per μm, but can still matter in a thick piece, begins at the least direct gap of 2.89 eV.", "The polarisations' onsets lie close together: their spread, from where one reaches 1 per μm to where all do, is 0.02 eV.", "Up to 10 eV, the mean ε₂, smoothed by 0.1 eV, has peaks of 9.6 at 4.6 eV and 9.9 at 7.1 eV.", "Sunlight (AM1.5G) offers 2.6 mA/cm² above the band gap of 2.87 eV, of which a film 500 nm thick on a mirror, with no reflection at its front, absorbs 0.1. With only the radiative loss of a perfect absorber with that gap, a film's efficiency would be 0.2%."]}, "run_times": {"this_property": ["Our DFT code, HSE06 single point with band energies (8 atoms, 54 k-points, bands at 3 k-points): 83 s on 16 vCPUs (Intel Xeon).", "Our DFT code, r²SCAN single point with independent-particle optics (8 atoms, 120 k-points, 60-point k-mesh for the optics, 68 bands, k·p interpolation between the k-points): 1.8 min on 4 vCPUs (Intel Xeon).", "Our DFT code, r²SCAN single point with independent-particle optics (8 atoms, 120 k-points, 1 k-point for the optics, 24 empty bands): 20 s on 4 vCPUs (Intel Xeon).", "Together these used 31 vCPU-minutes."]}}